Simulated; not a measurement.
{"material": "amorphous SiO₂/largely crystalline HfO₂ with an oxide layer of 50% Dy and 50% La", "family": "dipole layers between amorphous silica and largely crystalline hafnia", "design": {"dopant": "La", "codopant": "Dy", "share": 50}, "added_cations_1e14_per_cm2": {"Dy": 3.63, "La": 3.63}, "method": "Learned potentials made this structure. NEP89 quenched the two films, and PET-MAD relaxed them, and then, with every mass set to 25 u, melted the middle of the stack at 5000 K, held it at 3200 K for 4.5 ps, cooled it to 1400 K in 9 ps and then to 100 K, and relaxed it. r²SCAN in our DFT code at 500 eV (PAW, Γ point, dipole correction) then relaxed it for up to 12 steps, towards 0.12 eV/Å. Atoms tagged 0 stayed where the potentials put them, and those tagged 2 moved as one body. The undoped stacks' and crystalline oxides' values were calculated beforehand in our DFT code, with the same PAW files. A threshold shift is the vacuum step of a blank, which is the same stack with a layer of HfO₂, less this stack's. The learned potential is poor for open 4f shells, so it melted Y in place of Dy, and only the DFT relaxation tells the two apart. There Dy is trivalent, with its 4f electrons held in the core, so their levels are left out of the gap.", "check_against_measurements": "This method missed its check: for six elements, differences between mean shifts were 0.32 V off, where 0.25 was allowed and predicting no change gives 0.44. That supports a large change's direction, and not its size. The other quantities are unchecked. Measured with Dy alone, in other stacks: about −0.25 V from a 1 nm cap, of which an unknown share reached the interface (Van Elshocht et al., Journal of Vacuum Science and Technology B 27, 209, 2009).", "limits": "There is no silicon channel, gate metal or fixed charge, and the layer was put at the interface by hand. The potentials have no explicit long-range electrostatics. PET-MAD's energies favour large dipoles more than r²SCAN's do, so it probably exaggerates differences between layers. The slab's free faces can set its gap. The melt's height is fixed by an assumed volume for each oxide, which the added thickness mostly repeats.", "note": "This is one small glass. Its step scatters from glass to glass by 0.6 to 1.2 V, depending on the layer, so only the mean of many is a prediction. A state's shares are as our DFT code divides it among the atoms, and another division would give other shares.", "caution": "Some of these results are doubtful; see the notes after them.", "zero_of_the_shifts": "The blank only adds HfO₂ to HfO₂, which should shift nothing, yet its vacuum step lies 0.26 ± 0.05 V from that of the stack with no layer, for an unknown cause. So the zero of these shifts is unsure by about that much, and those from the blank were mostly more negative than the measured ones.", "threshold_shift_of_all_cells_V": {"mean": -0.479, "standard_error": 0.073, "cells": 128, "mean_from_the_stack_with_no_layer": -0.215}, "r2SCAN": {"vacuum_step_hafnia_less_silica_eV": -1.232, "slab_gap_eV": 3.755, "highest_filled_state_shares": {"O": 0.94, "Si": 0.01, "Hf": 0.01, "Dy": 0.01, "La": 0.03}, "lowest_empty_state_shares": {"O": 0.52, "Si": 0.02, "Hf": 0.28, "Dy": 0.09, "La": 0.09}, "threshold_shift_V": -0.767, "largest_force_left_eV_per_angstrom": 2.612, "dopants": {"Dy": {"effective_coordination_number": 5.25, "oxygen_bond_angstrom": 2.254, "share_of_its_oxygens_on_Si": 0.33, "share_of_its_oxygens_on_Hf": 0.67}, "La": {"effective_coordination_number": 4.67, "oxygen_bond_angstrom": 2.41, "share_of_its_oxygens_on_Si": 0.44, "share_of_its_oxygens_on_Hf": 0.5}}, "Si_O_Si_bridges": 42, "oxygens_on_one_Si": 12, "O_O_bonds": 0}, "HSE06_on_that_structure": {"vacuum_step_hafnia_less_silica_eV": -1.39, "slab_gap_eV": 4.727}, "structure_from_the_learned_potentials": {"cell_angstrom": [10.5, 10.5, 29.0], "elements": "O O O O Si O O Si O O O Si O O Si O O Si O O O O O O O O O O Si O Si O Si O O Si O Si O O O O Si O Si O O Si O O Si Si Si O O Si O O O O O Si Si O Si Si O Si Si Si O O O O O O O O O O O Hf Hf O Hf Hf O O O O O O O O O O O O O Hf O Hf O Hf O O O Hf O O O O Hf O O O O O Hf O Hf O Hf Hf Hf Hf Hf Hf Hf Hf O O O Hf Hf O O Hf O O O Hf O Hf O Dy La O O O O La O O Dy O O Dy O O Dy La O La", "tags": "10111101010011110011001101001001100010001001010101010111000000010100100111211111222121211122212122222212121112221111221211211111212212222222111211111111111111111111", "positions_angstrom": [[3.032, 3.469, 10.946], [8.316, 8.392, 5.332], [5.661, 3.956, 11.267], [1.371, 10.161, 13.678], [2.275, 2.61, 12.097], [2.36, 3.575, 13.383], [6.318, 6.711, 5.154], [4.509, 3.53, 10.226], [1.421, 1.264, 5.407], [6.783, 0.368, 10.203], [6.534, 1.057, 5.832], [5.37, 5.598, 5.845], [4.546, 9.661, 10.19], [4.348, 4.785, 9.182], [9.989, 9.324, 10.552], [1.112, 2.105, 9.562], [9.181, 1.003, 5.474], [1.27, 0.757, 8.704], [9.168, 10.068, 11.771], [9.036, 1.588, 10.411], [0.269, 9.429, 5.608], [5.67, 9.144, 5.64], [7.087, 6.346, 14.627], [3.46, 7.355, 9.284], [2.613, 5.385, 7.448], [8.57, 6.864, 12.358], [7.86, 4.992, 8.01], [8.038, 2.604, 7.19], [7.734, 4.91, 15.128], [3.978, 0.631, 5.608], [2.709, 4.539, 6.064], [9.054, 6.198, 9.92], [3.899, 8.242, 10.668], [3.137, 3.019, 6.361], [5.168, 0.045, 7.906], [8.206, 8.943, 8.232], [4.016, 9.733, 13.704], [0.126, 0.5, 5.991], [1.202, 4.577, 5.472], [2.591, 0.856, 7.777], [2.84, 1.084, 12.094], [9.595, 8.329, 7.654], [6.825, 8.054, 5.915], [4.674, 7.147, 11.604], [2.78, 1.459, 6.276], [4.766, 1.98, 9.654], [8.992, 4.563, 5.67], [9.787, 6.58, 11.331], [10.44, 6.802, 5.68], [7.367, 1.24, 12.586], [10.389, 5.257, 6.153], [2.718, 10.076, 12.814], [3.793, 6.082, 8.289], [0.717, 10.073, 9.734], [9.685, 3.844, 9.907], [8.011, 0.654, 11.248], [3.939, 5.173, 5.176], [8.042, 10.459, 7.667], [7.034, 8.044, 7.544], [0.086, 0.824, 7.603], [4.993, 6.322, 7.246], [9.786, 8.22, 6.038], [7.77, 4.099, 6.66], [8.576, 8.949, 9.773], [9.235, 4.966, 8.879], [5.308, 0.437, 9.496], [6.305, 4.276, 6.002], [5.329, 0.082, 6.283], [10.34, 2.516, 10.481], [7.97, 1.132, 6.555], [10.423, 5.112, 7.787], [2.687, 8.79, 11.674], [4.571, 5.432, 18.075], [3.048, 7.538, 16.337], [5.69, 7.127, 23.792], [10.081, 7.204, 20.04], [1.519, 3.49, 19.179], [6.948, 0.06, 19.481], [4.528, 0.061, 20.204], [9.234, 1.916, 14.986], [8.452, 1.875, 22.03], [1.732, 8.872, 23.419], [4.318, 0.124, 22.319], [3.016, 10.4, 16.547], [9.566, 3.626, 22.319], [5.702, 5.286, 19.754], [5.73, 5.37, 21.836], [9.451, 5.271, 18.401], [6.434, 0.391, 15.59], [9.682, 3.59, 20.221], [8.131, 7.122, 23.845], [2.88, 0.123, 23.843], [3.203, 5.374, 22.031], [1.499, 0.472, 19.017], [0.439, 7.125, 23.791], [7.268, 8.536, 17.785], [5.69, 3.623, 23.794], [0.482, 8.872, 21.834], [2.88, 3.623, 23.847], [1.731, 5.373, 23.419], [8.131, 0.123, 23.843], [6.984, 8.872, 23.42], [1.718, 6.035, 18.22], [1.732, 1.871, 23.419], [4.555, 7.119, 20.148], [0.48, 5.374, 21.832], [9.803, 0.169, 20.295], [0.501, 9.124, 19.733], [4.569, 3.613, 20.237], [3.203, 1.874, 22.03], [8.454, 8.872, 22.03], [8.451, 5.374, 22.029], [8.782, 7.288, 18.27], [6.926, 2.035, 17.834], [1.358, 2.37, 16.099], [4.724, 8.864, 18.055], [8.131, 3.625, 23.846], [5.73, 1.865, 21.837], [3.5, 7.133, 18.283], [0.48, 1.864, 21.835], [1.203, 6.669, 16.168], [9.08, 9.607, 15.461], [6.983, 1.871, 23.421], [6.105, 8.761, 19.592], [3.344, 10.438, 18.52], [0.449, 5.185, 19.663], [0.254, 1.901, 19.677], [8.298, 3.481, 18.198], [4.317, 3.624, 22.323], [5.772, 1.868, 19.561], [2.88, 7.123, 23.844], [5.731, 8.871, 21.836], [4.222, 1.754, 18.251], [9.568, 0.124, 22.317], [6.983, 5.373, 23.421], [3.203, 8.873, 22.029], [0.44, 3.625, 23.788], [4.318, 7.125, 22.32], [5.69, 0.124, 23.792], [0.439, 0.124, 23.791], [0.403, 5.56, 11.9], [7.39, 1.747, 14.46], [7.143, 6.865, 19.614], [9.568, 7.124, 22.317], [9.719, 6.995, 16.492], [0.36, 3.447, 14.506], [6.476, 5.751, 12.292], [7.019, 3.743, 19.679], [0.845, 7.33, 14.305], [7.573, 4.585, 16.699], [2.322, 8.587, 19.136], [0.639, 0.178, 15.736], [0.573, 2.595, 11.946], [1.763, 4.992, 15.458], [9.078, 7.684, 14.494], [9.286, 4.958, 14.647], [9.559, 1.866, 18.067], [4.678, 9.454, 15.663], [6.926, 3.731, 14.275], [0.132, 7.958, 11.093], [8.014, 0.064, 17.381], [2.219, 6.146, 12.938], [9.856, 9.055, 18.145], [2.888, 3.511, 17.302]]}, "structure_after_r2SCAN": {"cell_angstrom": [10.5, 10.5, 29.0], "elements": "O O O O Si O O Si O O O Si O O Si O O Si O O O O O O O O O O Si O Si O Si O O Si O Si O O O O Si O Si O O Si O O Si Si Si O O Si O O O O O Si Si O Si Si O Si Si Si O O O O O O O O O O O Hf Hf O Hf Hf O O O O O O O O O O O O O Hf O Hf O Hf O O O Hf O O O O Hf O O O O O Hf O Hf O Hf Hf Hf Hf Hf Hf Hf Hf O O O Hf Hf O O Hf O O O Hf O Hf O Dy La O O O O La O O Dy O O Dy O O Dy La O La", "tags": "10111101010011110011001101001001100010001001010101010111000000010100100111211111222121211122212122222212121112221111221211211111212212222222111211111111111111111111", "positions_angstrom": [[2.978, 3.523, 10.939], [8.316, 8.392, 5.332], [5.607, 3.88, 11.234], [1.135, 10.3, 13.2], [2.342, 2.808, 12.214], [2.353, 3.647, 13.547], [6.318, 6.711, 5.154], [4.449, 3.5, 10.201], [1.421, 1.264, 5.407], [6.84, 0.414, 10.001], [6.534, 1.057, 5.832], [5.37, 5.598, 5.845], [4.666, 9.656, 10.168], [4.341, 4.753, 9.127], [9.916, 9.395, 10.612], [1.126, 2.098, 9.56], [9.181, 1.003, 5.474], [1.27, 0.757, 8.704], [8.942, 10.082, 11.793], [9.054, 1.653, 10.536], [0.269, 9.429, 5.608], [5.67, 9.144, 5.64], [6.671, 6.586, 14.346], [3.54, 7.391, 9.256], [2.613, 5.385, 7.448], [8.174, 7.124, 12.14], [7.86, 4.992, 8.01], [8.038, 2.604, 7.19], [7.365, 5.266, 15.04], [3.978, 0.631, 5.608], [2.709, 4.539, 6.064], [9.166, 6.187, 9.938], [3.888, 8.33, 10.618], [3.137, 3.019, 6.361], [5.168, 0.045, 7.906], [8.206, 8.943, 8.232], [3.654, 9.658, 13.802], [0.126, 0.5, 5.991], [1.202, 4.577, 5.472], [2.591, 0.856, 7.777], [3.028, 1.314, 12.202], [9.595, 8.329, 7.654], [6.825, 8.054, 5.915], [4.519, 7.309, 11.666], [2.78, 1.459, 6.276], [4.687, 1.95, 9.658], [8.992, 4.563, 5.67], [9.555, 6.74, 11.43], [10.44, 6.802, 5.68], [6.932, 1.137, 12.47], [10.389, 5.257, 6.153], [2.666, 10.291, 12.646], [3.793, 6.082, 8.289], [0.613, 10.094, 9.73], [9.669, 3.842, 9.906], [7.885, 0.732, 11.191], [3.939, 5.173, 5.176], [8.042, 10.459, 7.667], [7.034, 8.044, 7.544], [0.086, 0.824, 7.603], [4.993, 6.322, 7.246], [9.786, 8.22, 6.038], [7.77, 4.099, 6.66], [8.575, 8.959, 9.762], [9.235, 4.966, 8.879], [5.318, 0.457, 9.446], [6.305, 4.276, 6.002], [5.329, 0.082, 6.283], [10.393, 2.568, 10.501], [7.97, 1.132, 6.555], [10.423, 5.112, 7.787], [2.634, 9.089, 11.443], [3.395, 6.243, 17.818], [1.363, 8.199, 16.22], [4.495, 7.849, 23.609], [8.886, 7.931, 19.919], [0.384, 4.23, 19.075], [5.828, 0.654, 19.339], [3.349, 0.711, 19.989], [9.288, 2.315, 14.038], [7.258, 2.597, 21.847], [0.538, 9.594, 23.235], [3.124, 0.846, 22.136], [2.387, 11.046, 16.256], [8.372, 4.348, 22.136], [4.434, 6.069, 19.557], [4.536, 6.092, 21.653], [8.293, 6.073, 18.233], [5.903, 1.2, 15.516], [8.502, 4.265, 20.005], [6.937, 7.844, 23.662], [1.686, 0.845, 23.66], [2.009, 6.096, 21.848], [0.386, 1.178, 18.668], [-0.755, 7.847, 23.607], [6.04, 9.311, 17.386], [4.495, 4.345, 23.611], [-0.712, 9.594, 21.65], [1.686, 4.345, 23.663], [0.537, 6.095, 23.235], [6.937, 0.845, 23.66], [5.79, 9.594, 23.237], [0.434, 6.657, 18.022], [0.538, 2.593, 23.236], [3.275, 7.834, 19.976], [-0.714, 6.096, 21.649], [8.692, 0.9, 20.076], [-0.656, 9.79, 19.564], [3.338, 4.378, 20.03], [2.009, 2.596, 21.847], [7.26, 9.594, 21.846], [7.257, 6.096, 21.845], [7.538, 8.047, 18.052], [5.944, 2.654, 17.912], [0.796, 2.875, 15.826], [3.534, 9.462, 17.832], [6.936, 4.347, 23.663], [4.536, 2.587, 21.654], [2.163, 7.871, 17.97], [-0.715, 2.586, 21.651], [-0.322, 6.99, 16.025], [8.164, 10.691, 14.882], [5.788, 2.593, 23.238], [4.863, 9.474, 19.419], [2.244, 11.143, 18.24], [-0.723, 5.876, 19.524], [-0.787, 2.607, 19.402], [7.221, 4.204, 18.145], [3.123, 4.346, 22.14], [4.667, 2.565, 19.448], [1.686, 7.845, 23.661], [4.537, 9.593, 21.653], [3.189, 2.445, 18.098], [8.374, 0.846, 22.134], [5.789, 6.095, 23.238], [2.009, 9.595, 21.846], [-0.754, 4.347, 23.605], [3.124, 7.847, 22.137], [4.496, 0.846, 23.609], [-0.755, 0.846, 23.607], [0.112, 5.874, 12.326], [7.336, 1.857, 14.208], [5.885, 7.676, 19.393], [8.374, 7.846, 22.134], [8.351, 7.825, 16.227], [0.157, 4.05, 14.074], [6.189, 5.773, 12.135], [5.809, 4.578, 19.511], [-0.449, 8.019, 14.278], [6.674, 5.007, 16.459], [1.16, 9.358, 18.959], [0.113, 0.715, 15.12], [0.647, 2.791, 11.917], [1.13, 5.73, 15.157], [7.973, 8.531, 14.159], [9.047, 5.367, 15.178], [8.544, 2.642, 17.798], [4.28, 10.25, 15.7], [6.948, 3.937, 14.134], [0.049, 8.066, 11.235], [7.086, 0.801, 17.446], [1.579, 7.415, 13.395], [8.681, 9.703, 17.959], [2.007, 4.257, 17.121]]}, "notes_on_the_results": {"known_limit": "Where our DFT code holds a lanthanide's 4f shell in the core, it uses pslibrary's PAW files with an added f projector. That projector was set by agreement with VASP, so a repeat in VASP isn't wholly independent. "}, "run_times": ["melt and quench of 2 cells with the learned potential PET-MAD, 64 runs (164 atoms): 2,774 to 5,912 s each on 4 vCPUs (AMD EPYC, Intel Xeon).", "r²SCAN relaxation in our DFT code, 128 runs (164 atoms): 111 to 2,070 s each on 16 vCPUs (AMD EPYC, Intel Xeon).", "HSE06 single point in our DFT code, 4 runs (164 atoms): 469 to 1,177 s each on 16 vCPUs (AMD EPYC, Intel Xeon)."]}